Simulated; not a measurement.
{"formula": "BAsO4", "space_group": "I-4", "property": "Seebeck coefficient against doping and temperature", "of": {"carriers": "holes"}, "method": {"name": "Boltzmann equation at a constant relaxation time, on HSE06's bands with spin–orbit coupling, as our own script fitted them to its levels and r²SCAN's", "program": "The DFT code and BoltzTraP2 26.3.1"}, "notes": ["BoltzTraP2 interpolated the bands from 190 k-points that symmetry leaves distinct, and misses further points near the edges by about 1 meV.", "Each mass is that of one parabolic band with as many holes and the same conductivity or Seebeck coefficient.", "The values without an axis are for grains of all orientations side by side.", "While one sign of carrier conducts, the coefficient depends on how the relaxation time changes with energy, and not on its length. The second set of values has scattering in proportion to the density of states, which in doped crystals missed measurements by more, nearly always falling short, and sometimes had the wrong sign.", "Doping only moves the Fermi level in the static crystal's bands, which is crude at 10²¹ per cm³. Phonon drag and polarons are left out, and whether the crystal can be so doped or so heated isn't calculated.", "The remaining notes are on the crystal's structure and ground state.", "The gap in r²SCAN is typically 20 to 30% too narrow, by our tests."], "caution": "Some of these results are doubtful; see the notes after them.", "structure": {"cell": {"a": 4.486, "c": 6.813}, "sites": [["B", "2a", 0, 0, 0], ["As", "2c", 0, 0.5, 0.25], ["O", "8g", 0.1579, 0.2246, 0.1175]], "relaxed_in": "r²SCAN", "starting_structure": "a measured one from the Crystallography Open Database"}, "values": {"net_doping_per_cm3": [1e+18, 1e+19, 1e+20, 1e+21], "seebeck_coefficient_microvolt_per_K": {"300 K": [753, 555, 359, 182], "600 K": [848, 650, 452, 258], "900 K": [889, 691, 493, 295]}, "seebeck_coefficient_with_scattering_by_density_of_states_microvolt_per_K": {"300 K": [663, 465, 270, 102], "600 K": [774, 576, 378, 188], "900 K": [834, 636, 438, 243]}, "seebeck_coefficient_by_axis_microvolt_per_K": {"a": {"300 K": [755, 557, 361, 184], "600 K": [853, 655, 457, 262], "900 K": [894, 695, 497, 300]}, "c": {"300 K": [749, 551, 356, 177], "600 K": [841, 643, 445, 250], "900 K": [882, 684, 486, 288]}}, "conductivity_over_relaxation_time_1e18_per_ohm_m_s": {"300 K": [0.011, 0.11, 1.1, 10], "600 K": [0.0076, 0.076, 0.75, 7.2], "900 K": [0.0054, 0.054, 0.54, 5.2]}, "conductivity_over_relaxation_time_by_axis_1e18_per_ohm_m_s": {"a": {"300 K": [0.0099, 0.099, 0.98, 9.0], "600 K": [0.007, 0.07, 0.7, 6.7], "900 K": [0.0051, 0.051, 0.51, 4.9]}, "c": {"300 K": [0.013, 0.13, 1.3, 12], "600 K": [0.0087, 0.087, 0.86, 8.1], "900 K": [0.006, 0.06, 0.6, 5.7]}}, "fermi_level_below_the_valence_band_top_eV": {"300 K": [-0.16, -0.1, -0.04, 0.03], "600 K": [-0.39, -0.27, -0.15, -0.03], "900 K": [-0.65, -0.47, -0.29, -0.11]}, "conductivity_mass_in_electron_masses": {"300 K": [2.6, 2.6, 2.6, 2.8], "600 K": [3.7, 3.7, 3.7, 3.9], "900 K": [5.2, 5.2, 5.2, 5.4]}, "seebeck_mass_in_electron_masses": {"300 K": [7.4, 7.5, 7.5, 8.2], "600 K": [7.8, 7.8, 7.8, 7.8], "900 K": [7.1, 7.2, 7.1, 7.1]}, "highest_power_factor_over_relaxation_time_1e10_W_per_m_K2_s": {"300 K": 33, "600 K": 48, "900 K": 45}, "doping_at_that_power_factor_per_cm3": {"300 K": 1e+21, "600 K": 1e+21, "900 K": 1e+21}, "seebeck_coefficient_at_that_power_factor_microvolt_per_K": {"300 K": 182, "600 K": 258, "900 K": 295}, "gap_of_these_bands_eV": 6.86}, "ground_state": {"method": "r²SCAN", "program": "dft", "energy_above_hull_meV_per_atom": 0, "magnetic_order": "none"}, "notes_on_the_results": {"notes": ["The bands are r²SCAN's, corrected by a fit to HSE06's own levels at 62 k-points. Near the edges the fit misses a point that is left out of it by about 4 meV, on average.", "The bands have a gap of 6.86 eV, against a gap of 5.52 eV in r²SCAN with spin–orbit coupling.", "Within 0.3 eV of their top, the valence bands have maxima at the zone-boundary point k = (0.5, 0, 0.5) (4 valleys) and at the zone-boundary point k = (0, 0, 1) (one valley, shared by 2 bands, 0.04 eV lower). Here k is in the reciprocal axes of the conventional cell. Valleys with a barrier of under 15 meV between them count as one.", "The highest power factor is sought among the dopings of 10¹⁷ to 10²¹ per cm³ that give the coefficient the carriers' own sign, and leave the Fermi level within 0.5 eV of the gap. At 300, 600 and 900 K it is still rising at one of those limits.", "The remaining notes are on the crystal's structure and ground state.", "An estimate puts this formula's other structure higher. It rests on a stored DFT result in the DFT code's r²SCAN+rVV10, shifted by a fit to the scale of the DFT code's r²SCAN. Only the shift depends on a structure that a learned potential relaxed."], "on_the_method": {"known_error": "In our only tests with gaps over 1 eV in r²SCAN, on three oxides and TiCoSb, whose gaps reach 2.2 eV, it fell short of all 14 measured coefficients, typically by a third."}}, "run_times": {"this_property": ["r²SCAN+SOC single point with band energies, 2 runs (6 atoms, 5×5×5 k-mesh): 10 s (bands at 112 k-points) and 12 s (bands at 87 k-points) on 16 vCPUs (AMD EPYC).", "r²SCAN+SOC single point with band energies, 3 runs (6 atoms, 5×5×5 k-mesh): from 10 s (bands at 15 k-points) to 14 s (bands at 14 k-points) on 4 vCPUs, summing to 37 s.", "Gaussian-process model of a hybrid's correction to the bands, 3 runs: 1 to 2 s each on 4 vCPUs (AMD EPYC), summing to 5 s.", "HSE06+SOC single point with band energies, 2 runs (6 atoms, 75 k-points, light settings): 34 s (bands at 20 k-points) and 55 s (bands at 28 k-points) on 16 vCPUs (AMD EPYC).", "BoltzTraP2, band interpolation and Boltzmann transport (6 atoms, 12 bands, 190 irreducible k-points): 12 s on 4 vCPUs (AMD EPYC).", "BoltzTraP2, band interpolation and search for valleys (6 atoms, 12 bands, 190 irreducible k-points): 5 s on 4 vCPUs (AMD EPYC).", "Together these used 34 vCPU-minutes."]}}